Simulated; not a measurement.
{"formula": "K3Na2TlF6", "space_group": "C2/m", "property": "effective masses", "method": {"name": "r²SCAN without spin–orbit coupling or phonons, as the bare bands' conductivity masses, averaged over each edge's carriers at 300 K", "program": "The DFT code and BoltzTraP2 26.3.1"}, "notes": ["A carrier's mass is the harmonic mean over directions.", "The distance to the next band is the least at one k-point, among the states within 0.1 eV of the edge.", "Spin–orbit coupling on its heavy atoms can change the masses markedly.", "Values are capped at 50 mₑ. A heavier mass is only rough, and the interpolation's noise can make it far too light.", "Coordinates of k are in the reciprocal axes of the conventional cell.", "The remaining notes are on the crystal's structure and ground state.", "Without spin–orbit coupling, the gap in r²SCAN of a halide of Tl or Pb is typically about 10% too narrow.", "With spin–orbit coupling a gap in r²SCAN is usually too narrow, so it needn't be nearer the real one than the gap without."], "caution": "Some of these results are doubtful; see the notes after them.", "values": {"electron_mass_mₑ": 0.92, "electron_masses_by_direction_mₑ": {"along b": 0.32, "at 5° from [10−1]": 27, "at 28° from the normal to the ab plane": 29}, "electron_density_of_states_mass_mₑ": 5.2, "effective_density_of_conduction_states_at_300_K_per_cm3": 3e+20, "conduction_bottom_at": "zone-boundary point k = (0.5, 0.5, −0.5)", "distance_to_the_next_conduction_band_eV": 0.91, "hole_mass_mₑ": 3.5, "hole_masses_by_direction_mₑ": {"along b": 1.3, "along c": 15, "normal to the bc plane": "over 50"}, "hole_density_of_states_mass_mₑ": 6.5, "effective_density_of_valence_states_at_300_K_per_cm3": 4.1e+20, "valence_top_at": "zone-boundary point k = (0.5, 0.5, −0.5)", "distance_to_the_next_valence_band_eV": 2.01}, "structure": {"cell": {"a": 15.795, "b": 3.638, "c": 7.358, "beta": 103.22}, "sites": [["K", "2a", 0, 0, 0], ["K", "4i", 0.3358, 0, 0.6712], ["Na", "4i", 0.3275, 0, 0.1541], ["Tl", "2c", 0, 0, 0.5], ["F", "4i", 0.1728, 0, 0.6099], ["F", "4i", 0.1749, 0, 0.0699], ["F", "4i", 0.4839, 0, 0.2274]], "relaxed_in": "r²SCAN", "starting_structure": "a calculated one from the Alexandria database"}, "ground_state": {"method": "r²SCAN", "program": "dft", "energy_above_hull_meV_per_atom": 61, "magnetic_order": "none"}, "notes_on_the_results": {"notes": ["Holes, whose edge lies at the zone-boundary point k = (0.5, 0.5, −0.5): 1.27 mₑ along b, 15.1 along c and 130 normal to the bc plane, with a harmonic mean of 3.49. Their density-of-states mass, with all bands and valleys, is 6.46 mₑ. At the edge's own wavevector, the next band lies 2.12 eV lower. Among the states within 0.1 eV of the edge, that vertical distance falls to about 2.01 eV."], "on_the_method": {"known_error": "We have no test on bands as narrow as its holes', whose masses depend strongly on the functional, and whose real carriers often hop as small polarons."}}, "run_times": {"this_property": ["r²SCAN single point with band energies, 5 runs (12 atoms, 60 k-points): from 7 s (bands at 264 k-points) to 16 s (bands at 320 k-points) on 16 vCPUs, summing to 57 s.", "r²SCAN single point with band energies (12 atoms, 60 k-points, bands at 1 k-point): 9 s on 4 vCPUs (Intel Xeon).", "BoltzTraP2, band interpolation and Boltzmann transport (12 atoms, 2 bands, 609 irreducible k-points): 6 s on 4 vCPUs (AMD EPYC).", "Together these used 16 vCPU-minutes."]}}